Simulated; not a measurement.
{"formula": "Sc6IrO12", "space_group": "R-3", "property": "surface energy and band edges", "of": {"face": "(1 1 -2 0)", "termination": "Sc, with O at 0.26 Å beneath it as cut"}, "method": {"name": "r²SCAN on a slab, with HSE06 for the band edges that are marked so", "program": "dft", "known_error": "Magnets with a gap are untested, and on ten faces of other crystals ionisation energies were on average 0.8 eV too low in r²SCAN and 0.4 eV off in HSE06, and up to 1.7 and 1.1 too low."}, "notes": ["The slab was started in the crystal's magnetic order, and no other was tried at the face.", "The band edges are the crystal's own, and leave out the face's states in the gap.", "The moments are sizes, for each element's outermost atoms, however deep those lie. Each is within a sphere whose radius is about 0.4 of its atom's shortest bond, so a change in that bond at the face changes the value by that alone.", "The cut breaks 25.8 Sc–O (2.09 to 2.66 Å) bonds per nm², for the two new faces together.", "The slab's atoms weren't shaken in DFT, so any distortion that orders the orbitals at the face may have been missed. In our tests with a U on six faces whose ions have a choice of orbitals, shaking lowered two surface energies, by 12 and 23%.", "The slab is bare and stoichiometric. A learned potential (PET-OMat) chose its cut and starting positions, from which r²SCAN relaxed it, with its middle held. A reconstruction may have been missed.", "The remaining notes are on the crystal's structure and ground state.", "With spin–orbit coupling a gap in r²SCAN is usually too narrow, so it needn't be nearer the real one than the gap without.", "The magnetic orders were compared without spin–orbit coupling, which is strong on Ir, and can change which is lowest.", "r²SCAN can choose the wrong magnetic order, or give one to a crystal that really has none."], "caution": "The crystal's structure or ground state is in some doubt; see the notes after the results.", "values": {"surface_energy_J_per_m2": 1.4, "ionisation_energy_eV": 4.76, "electron_affinity_eV": 3.82, "ionisation_energy_hse06_eV": 5.64, "electron_affinity_hse06_eV": 3.53, "gap_at_face_eV": 0.76, "filled_surface_states_above_valence_top_eV": 0.18, "tensile_surface_stress_averaged_over_directions_N_per_m": 0.4, "outer_atoms_move_out_from_slab_middle_A": {"Sc": -0.34}, "moment_within_spheres_of_topmost_atoms_μB": {"Ir": 1.07}, "their_moment_within_spheres_in_the_crystal_μB": {"Ir": 1.18}}, "structure": {"cell": {"a": 9.237, "c": 8.721}, "sites": [["Sc", "18f", 0.0343, 0.2498, 0.64], ["Ir", "3a", 0, 0, 0], ["O", "18f", 0.0271, 0.188, 0.8816], ["O", "18f", 0.0252, 0.2177, 0.3953]], "relaxed_in": "r²SCAN", "starting_structure": "a calculated one from the Alexandria database", "slab": {"atoms": 190, "thickness_A": 23.1, "surface_cell": {"a": 6.07, "b": 15.48, "gamma": 98.4}}}, "ground_state": {"method": "r²SCAN", "program": "dft", "energy_above_hull_meV_per_atom": 4, "magnetic_order": "antiferromagnetic"}, "notes_on_the_results": {"notes": ["The values leave out spin–orbit coupling, which takes the crystal's gap from 0.95 to 0.77 eV, and can move both band edges.", "The remaining notes are on the crystal's structure and ground state.", "The ground state's band edges weren't searched for again with spin–orbit coupling, so its gap with that may be too wide.", "Without a U, the gap in r²SCAN of a compound with moments on an open d shell can be several times too narrow."]}, "run_times": {"this_property": ["The learned potential PET-OMat, first guess at the structure, which DFT may not use (38 atoms): 7 s on 4 vCPUs (AMD EPYC).", "The learned potential PET-OMat, screening and relaxations of candidate slabs, 5 runs: from 12 s (at most 96 atoms) to 15 min (at most 200 atoms, 9 faces) on 16 vCPUs (AMD EPYC), summing to 27 min.", "r²SCAN relaxation in a fixed cell, 6 runs (spin-polarised, cell with vacuum): from 62 s (38 atoms, 16 k-points, 6 steps) to 10 min (228 atoms, 6 k-points, 6 steps) on 16 vCPUs (AMD EPYC), summing to 28 min.", "r²SCAN single point, 11 runs (spin-polarised): from 24 s (38 atoms, 75 k-points) to 7.9 min (228 atoms, 8 k-points, cell with vacuum) on 16 vCPUs (AMD EPYC), summing to 26 min.", "r²SCAN single point with band energies, 5 runs (spin-polarised): from 13 s (38 atoms, 18 k-points, bands at 1 k-point) to 13 min (228 atoms, 8 k-points, bands at 14 k-points, cell with vacuum) on 16 vCPUs (AMD EPYC), summing to 25 min.", "HSE06 single point with band energies (38 atoms, 18 k-points, bands at 8 k-points, spin-polarised): 1.8 min on 16 vCPUs (AMD EPYC).", "HSE06 single point (38 atoms, 9 k-points, spin-polarised, cell with vacuum): 23 min on 16 vCPUs (AMD EPYC).", "HSE06 single point (114 atoms, 6 k-points, spin-polarised, cell with vacuum): 4.7 h on 32 vCPUs (Intel Xeon).", "Together these used 185 vCPU-hours.", "These runs were for 3 cuts of its faces together."]}}